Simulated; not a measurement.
{"formula": "KAgHfTe3", "space_group": "P2_1/m", "property": "electric field gradients and quadrupole couplings", "method": {"name": "r²SCAN+rVV10", "program": "dft", "known_error": "In our tests on 74 crystals, 83 quadrupole couplings of various elements lay typically 10% from the measured ones, and within 25% four times in five, though small ones can be far off."}, "notes": ["The gradients are for atoms at rest. Vzz is the tensor's principal value of largest size. A coupling is the size of eQVzz/h, for the isotope's tabulated quadrupole moment Q (Stone, IAEA, INDC(NDS)-0833, 2021). A site's number counts its element's sites in the structure's order.", "Spin–orbit coupling is left out, which can move the gradients at and beside Hf and Te. In our tests it moved some heavy elements' by next to nothing, and Bi's in Bi₂Se₃ by over half.", "The remaining notes are on the crystal's structure and ground state.", "The ground state's two gaps alone don't show whether spin–orbit coupling has inverted the bands.", "r²SCAN+rVV10 puts Cu's and Ag's filled d levels too high, so such a compound's gap is typically 0.6 to 1.1 eV too narrow, and can close.", "With spin–orbit coupling a gap in r²SCAN+rVV10 is usually too narrow, unless the bands are inverted, so it needn't be nearer the real one than the gap without."], "caution": "Some of these results are doubtful; see the notes after them.", "structure": {"cell": {"a": 8.589, "b": 4.187, "c": 10.738, "beta": 109.72}, "sites": [["K", "2e", 0.258, 0.25, 0.2956], ["Ag", "2e", 0.0721, 0.25, 0.5989], ["Hf", "2e", 0.6948, 0.25, 0.1673], ["Te", "2e", 0.085, 0.25, 0.8602], ["Te", "2e", 0.5578, 0.25, 0.874], ["Te", "2e", 0.7239, 0.25, 0.4373]], "relaxed_in": "r²SCAN+rVV10", "starting_structure": "a calculated one, made by putting other elements into a structure from the Materials Project or the Crystallography Open Database and relaxing it with the learned potential PET-OMat"}, "values": {"sites": {"K": {"Vzz_1e21_V_per_m2": -0.51, "asymmetry": 0.98, "isotope": "39K", "quadrupole_coupling_size_MHz": 0.738, "highest_NQR_line_MHz": 0.424}, "Ag": {"Vzz_1e21_V_per_m2": -0.91, "asymmetry": 0.73}, "Hf": {"Vzz_1e21_V_per_m2": -10.1, "asymmetry": 0.21, "isotope": "177Hf", "quadrupole_coupling_size_MHz": 822, "highest_NQR_line_MHz": 175}, "Te1": {"Vzz_1e21_V_per_m2": 14.9, "asymmetry": 0.65}, "Te2": {"Vzz_1e21_V_per_m2": -8.03, "asymmetry": 0.31}, "Te3": {"Vzz_1e21_V_per_m2": 18.9, "asymmetry": 0.4}}}, "ground_state": {"method": "r²SCAN+rVV10", "program": "dft", "energy_above_hull_meV_per_atom": 0, "magnetic_order": "none"}, "notes_on_the_results": {"notes": ["Where the asymmetry is near 1, Vzz's sign and axis say little."]}, "run_times": {"this_property": ["r²SCAN+rVV10 single point with electric field gradients (12 atoms, 120 k-points): 16 s on 16 vCPUs (Intel Xeon)."]}}